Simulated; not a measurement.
{"formula": "YAu2Al", "space_group": "R-3m", "property": "Bader charges", "method": {"name": "r²SCAN, with Bader's analysis of the density", "program": "our DFT code", "known_error": "In our tests on over 100 crystals, our DFT code's and VASP's mean charges of an element differed by 0.01 e in the median, and by about 0.3 e at most, in perchlorates, where our DFT code's match a calculation with all the electrons."}, "notes": ["A Bader charge is not an oxidation state: in a salt it's usually smaller, and in an alloy it also counts how the atoms share the space.", "Our own script averages the atoms' charges, and gives any maximum of the density on a bond between two like atoms of a non-metal or metalloid to those atoms.", "Electrons between the atoms, as in an electride, count as an atom's unless the density has a maximum there.", "The values leave out spin–orbit coupling."], "values": {"mean_charges_e": {"Y": 1.84, "Au": -1.71, "Al": 1.58}, "mean_basin_volumes_Å3": {"Y": 14.9, "Au": 28.2, "Al": 9.7}}, "structure": {"cell": {"a": 4.484, "c": 13.951}, "sites": [["Y", "3a", 0, 0, 0], ["Au", "6c", 0, 0, 0.2197], ["Al", "3b", 0, 0, 0.5]], "relaxed_in": "r²SCAN", "starting_structure": "a calculated one from the Alexandria database"}, "ground_state": {"method": "r²SCAN", "program": "our DFT code", "energy_above_hull_meV_per_atom": 71, "magnetic_order": "none"}, "notes_on_the_results": {"notes": ["The remaining notes are on the crystal's structure and ground state.", "Another structure of this formula, one from Alexandria in space group P6_3/mmc, lies 55 meV per atom below the crystal."]}, "run_times": {"this_property": ["Our DFT code, r²SCAN single point with Bader charges (4 atoms, 2,700 k-points): 33 s on 4 vCPUs (Intel Xeon)."]}}